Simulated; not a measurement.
{"formula": "NaMgFeF6", "space_group": "P321", "property": "band gap", "method": {"name": "HSE06, without phonons or spin–orbit coupling", "program": "dft", "known_error": "In our tests on 44 magnetic insulators of 3d metals, HSE06 missed the measured gap, mostly an edge of absorption, by 0.7 eV on average, and was usually too wide."}, "notes": ["The least direct gap is taken within one spin.", "HSE06's band edges were sought on its k-mesh, at points where the ground state's bands lie at or near their edges, and where its own levels pointed to a narrower gap. So a place that symmetry doesn't fix is usually taken from those bands, and is only rough.", "Excitations within a partly filled d shell can absorb light far below this gap.", "Coordinates of k are in the reciprocal axes of the conventional cell.", "The remaining notes are on the crystal's structure and ground state.", "r²SCAN+U can choose the wrong magnetic order, or give one to a crystal that really has none."], "caution": "The crystal's structure or ground state is in some doubt; see the notes after the results.", "values": {"band_gap_eV": 5.22, "gap_type": "between opposite spins", "valence_top_at": "near k = (0, 0, 0.25)", "conduction_bottom_at": "L", "least_direct_gap_eV": 6.2, "least_direct_gap_at": "M", "sizes_of_the_largest_moments_within_atomic_spheres_μB": {"Fe": 4.14}}, "structure": {"cell": {"a": 8.838, "c": 4.859}, "sites": [["Na", "3e", 0.3662, 0, 0], ["Mg", "3f", 0.6962, 0, 0.5], ["Fe", "1a", 0, 0, 0], ["Fe", "2d", "1/3", "2/3", 0.5001], ["F", "6g", 0.0981, 0.8925, 0.7656], ["F", "6g", 0.1237, 0.5934, 0.716], ["F", "6g", 0.2208, 0.7704, 0.2877]], "relaxed_in": "r²SCAN+U (U = 2.5 eV on Fe)", "starting_structure": "a guess, made by putting other elements into another crystal's structure, and relaxing or resizing it with learned potentials"}, "ground_state": {"method": "r²SCAN+U", "program": "dft", "energy_above_hull_meV_per_atom": 5, "band_gap_eV": 3.86, "magnetic_order": "ferromagnetic", "kind_of_order_is_decided_in_this_method": false}, "notes_on_the_results": {"notes": ["The valence top is in the majority spin, and the conduction bottom in the other.", "The remaining notes are on the crystal's structure and ground state.", "The magnetic order is undecided, since the lowest states are too close to rank with confidence."]}, "run_times": {"this_property": ["HSE06 single point with band energies (27 atoms, 18 k-points, bands at 4 k-points, spin-polarised): 1.9 min on 16 vCPUs (Intel Xeon)."]}}